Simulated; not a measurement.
{"formula": "Sn2Sb2Te5", "space_group": "P-3m1", "property": "band gap", "method": {"name": "HSE06, without phonons or spin–orbit coupling, but for the values that name the coupling", "program": "dft"}, "notes": ["The change that spin–orbit coupling makes to the gap is from HSE06 made self-consistent with it.", "The gap with the coupling is the one to compare with measurement.", "In our tests on 16 gaps under 4 eV, HSE06 with the coupling was 0.2 eV narrower than measured on average, and it can be 1 eV narrower in an ionic crystal."], "caution": "Some of these results are doubtful; see the notes after them.", "structure": {"cell": {"a": 4.369, "c": 17.587}, "sites": [["Sn", "2d", "1/3", "2/3", 0.1076], ["Sb", "2c", 0, 0, 0.3246], ["Te", "1a", 0, 0, 0], ["Te", "2d", "1/3", "2/3", 0.4179], ["Te", "2d", "1/3", "2/3", 0.7872]], "relaxed_in": "r²SCAN+rVV10", "starting_structure": "a calculated one, made by putting other elements into a structure from the Materials Project or the Crystallography Open Database and relaxing it with the learned potential PET-OMat"}, "values": {"band_gap_eV": 0.44, "gap_type": "direct", "valence_top_at": "Γ", "conduction_bottom_at": "Γ", "least_direct_gap_eV": 0.44, "band_gap_with_spin_orbit_eV": 0.12, "least_direct_gap_with_spin_orbit_eV": 0.12}, "ground_state": {"method": "r²SCAN+rVV10", "program": "dft", "energy_above_hull_meV_per_atom": 2, "band_gap_eV": 0.31, "band_gap_with_spin_orbit_eV": 0.0, "magnetic_order": "none"}, "notes_on_the_results": {"notes": ["In so narrow a gap the coupling may have inverted the bands, which this calculation doesn't check."], "on_the_method": {"known_error": "In our tests on 27 semiconductors to which it gave under 1 eV, HSE06 missed the measured gap by 0.2 eV on average."}}, "run_times": {"this_property": ["HSE06 single point with band energies, 2 runs (9 atoms): 30 s (36 k-points, bands at 9 k-points) and 51 s (72 k-points, bands at 7 k-points) on 16 vCPUs (AMD EPYC).", "HSE06+SOC single point (9 atoms, 36 k-points): 2.0 min on 16 vCPUs (AMD EPYC).", "HSE06+SOC single point with band energies, 3 runs (9 atoms, 36 k-points, bands at 3 k-points): 2.4 to 2.5 min each on 32 vCPUs (AMD EPYC), summing to 7.3 min.", "Together these used 4.8 vCPU-hours."]}}